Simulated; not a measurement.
{"defect": "a dangling bond on O, backed by two Hf", "passivant": "H", "place": "1.2 Å into the amorphous HfO₂ from interface 1, monolayer MoS₂ under amorphous HfO₂", "stack": "amorphous HfO₂ on monolayer MoS₂", "series": ["one dangling bond's passivants (at H192, a dangling bond on O, backed by two Hf) in a stack of amorphous HfO₂ on monolayer MoS₂, by the passivant", "H on the dangling bonds in a stack of amorphous HfO₂ on monolayer MoS₂", "H, at the dangling bond that H192 leaves in a stack of amorphous HfO₂ on monolayer MoS₂, and in stacks of the same bonding, by the sheet's metal"], "model": "The clean cell has 198 atoms and is 12.7 × 11.0 Å in the plane. It repeats 6 Å of monolayer MoS₂ and 13 Å of amorphous HfO₂, with no vacuum. The periodic stack alternates unstrained monolayer MoS₂ with amorphous HfO₂, whose outermost O atoms are 11 Å apart, across van der Waals gaps. One S atom has a weak bond of 2.9 Å to an exposed Hf. The oxide's faces have 2.9 hydroxyl groups per nm². The oxide was melted and quenched alone, between flat walls, on the learned potential NEP89, and then annealed on the learned potential PET-MAD, while a restraint kept the film from polarising along the normal. This one was chosen from 8 that r²SCAN+rVV10 relaxed, by their energies, gaps, built-in fields and odd coordinations. r²SCAN+rVV10 aged it by keeping whichever of 252 local disturbances lowered it without ordering the glass further, and relaxed its atoms and its period. It is one model of many possible local structures.", "method": "Plane-wave PAW DFT in our DFT code, with waves that fade out about a cutoff of 510 eV and end at 561, the one k-point (¼, ¼, ¼) and 0.01 eV of Gaussian smearing. The meta-GGA r²SCAN and the screened hybrid HSE06 each relaxed all the atoms, at a fixed lattice. In this stack r²SCAN has rVV10 and HSE06 has D3(BJ), and the others have no dispersion. In the model that corrects for periodic images, the sheet has its bulk crystal's permittivities over one layer's spacing, and a further 0.6 Å of vacuum, with smoothed edges, parts it from the insulator on each side. That width was fitted to the far atoms' potentials in 58 charged states of such stacks with glasses, and in five with h-BN. The learned potential PET-MAD, which knows no charge, relaxed 9 starts of the bare defect and 14 with the passivant, and proposed their forms. Rough neutral single points, and then the relaxed states' orbitals, suggested which charges could be stable with the Fermi level between about -0.8 and 3.7 eV on HSE06's scale below. No charge past ±4 was tried, nor past ±2 in a cell that differs from the clean one only by an O atom or an added H. r²SCAN relaxed the likeliest forms, and any that were built by rule, with the charge +3, +2, +1, 0 or −1 when bare and 0 with the passivant. In each charge that the passivated one held, it also relaxed any new form among the lowest two that another learned potential found from those forms and 32 or more distortions. HSE06 relaxed the lowest of them, and further starts. Each charge's lowest state was then solved again with a free spin and a search for lower electronic states. A charge counts only if it stays at the defect, and its periodic images are removed by this study's own solution of Komsa and Pasquarello's model for layered dielectrics. The single points are only of the charges that HSE06 holds. So small a cell can't show a shallow level. A layer's band edges are calculated apart, in the same functional on a k-mesh, and lined up by the potential at its inner atoms. They are the bulk material's, and lack a thin layer's confinement, though a monolayer's are those of the lone sheet. A crystal's have r²SCAN's shift from spin–orbit coupling, which nothing else has, and a glass's lie in the tails of its bands. No energy has vibrations or temperature.", "known_errors": "Against 10 measured activation energies of H₂'s reaction with dangling bonds and of the H's loss, with zero-point terms, HSE06 was 0.35 eV off on average (16% of their size). That missed our marks, but beat predicting no change between like cases. The others' mean misses were: HISS 0.36 eV (17%), r²SCAN 0.39 eV (18%). At the Si and Ge of a channel, its barriers counted from H₂ in the gas were on average 0.33 eV too low (21%), and its energies to free an H atom 0.48 eV too high (18%). Some of the measured barriers count from H₂ dissolved in the oxide, which could move that first error by 0.1 eV (6%) either way. Those are all in Si, SiGe, SiC or SiO₂, and no other material's, passivant's or step's energy was checked. r²SCAN's anharmonic X–H stretches were on average 2.6% from 12 measured ones, some of them on free surfaces. That failed our check, as it did no better between like cases than predicting no change. Against 10 measured levels of dangling bonds at Si and SiC under SiO₂, HSE06 was 0.58 eV off on average (28% of the gap). That failed our check, as it did no better between like cases than predicting no change. On Si its +1/0 levels were on average 0.31 eV too low (28%), and its 0/−1 levels 0.13 eV too high (12%). On SiC those of a C adatom over a second-layer C, which may not be the measured centre, were 2.01 eV too high (62%). Against 46 measured levels of main-group defects in bulk crystals, placed in the middle of such stacks' channels, HSE06 gave a value for 43, and was 0.13 eV off on average (7% of the gap). That missed our marks, but beat predicting no change between like cases. Against 24 measured levels of transition metals placed likewise, HSE06 was 0.18 eV off on average (13% of the gap). That passed our check. Against 9 measured levels in insulators, which are less surely assigned, HSE06 gave a value for 7, and was 0.54 eV off on average (8% of the insulator's calculated gap), mostly too low. That missed our marks, but beat predicting no change between like cases. Against 36 measured valence offsets at insulators, HSE06 was 0.73 eV off on average (36% of their size), mostly too low. That missed our marks, but beat predicting no change between like cases. HSE06's isotropic hyperfine couplings were a median of 22% from 9 measured ones. That missed our marks, but beat predicting no change between like cases. A 4×4 k-mesh moved r²SCAN's formation energies of seven defects by up to 0.03 eV (about 1%) in a stack on Si that is 12 Å wide, and a Si vacancy's by 0.18 eV (about 5%) in one of 11 Å. The search for forms had one round unless the method says two, and it can miss a lower one, above all in a glass. After one round, a harder search put some charge over 0.1 eV lower in r²SCAN in 18 of 70 random defects, by 0.55 eV on average (19% of those formation energies) and up to 1.3. After two, a third round did so in 8 of 50 others, by 0.47 eV on average (23% of those formation energies) and up to 1.0. A state with fewer than two unpaired electrons had our DFT code's light search for lower electronic states, and its standard one lowered none of 180 such states. In 139 defects, VASP's r²SCAN levels on the same structures differed by 0.02 eV on average (0.8% of the first layer's HSE06 gap). In 73 cases drawn at random, a wider search from another seed found a passivated form over 0.1 eV lower in r²SCAN for 21, by up to 3.44 eV (74% of its binding energy). In 69 cases, VASP's r²SCAN binding energy on the same structures differed by 0.03 eV on average (0.5%).", "notes": ["The passivated site is the clean stack's own, which was built round this H.", "In each charge the search preferred forms in which the passivant stays as a cap on that atom. One with other bonds can be lower.", "The lone interstitial: In HSE06's charge +1 it brings the new bond O119–H199.", "Bare: The defect may have further levels in its own layer's wider gap, since a charge whose orbital lies in the bands of monolayer MoS₂ can't be kept on it here.", "With the passivant: No other charge was run, as no form had an orbital at the defect that could take one in that range. This cell can't show a shallow level.", "With the passivant: The defect may have further levels in its own layer's wider gap, since a charge whose orbital lies in the bands of monolayer MoS₂ can't be kept on it here."], "conventions": "Edges, levels and orbitals count from each functional's own valence edge of monolayer MoS₂, where that layer comes nearest to the bare defect, though a lone interstitial inside that layer counts from the edge at its own place. A built-in field makes that edge vary with depth, which moves any energy that changes the charge. A binding energy is what it takes to remove the passivant, and a reaction energy is negative where passivation gives energy off. An energy at an edge or at mid-gap has the Fermi level there in monolayer MoS₂, and each defect in its lowest held charge. Atoms keep their numbers in the clean stack, added ones follow those, and z runs across the layers. Each near atom is at its periodic image nearest the defect, so a bond may cross the cell's edge. An IAO charge is an atom's charge in our DFT code's intrinsic atomic orbitals.", "band_edges_eV": {"HSE06": {"monolayer MoS₂": {"valence": 0.0, "conduction": 2.12}, "amorphous HfO₂": {"valence": -0.83, "conduction": 4.73}}, "HISS": {"monolayer MoS₂": {"valence": 0.0, "conduction": 2.14}, "amorphous HfO₂": {"valence": -1.26, "conduction": 5.1}}, "TASK": {"monolayer MoS₂": {"valence": 0.0, "conduction": 1.76}, "amorphous HfO₂": {"valence": -0.37, "conduction": 4.95}}, "r²SCAN": {"monolayer MoS₂": {"valence": 0.0, "conduction": 1.73}, "amorphous HfO₂": {"valence": -0.42, "conduction": 3.99}}}, "binding_energy_eV": {"against a free H atom": {"with both in charge 0": {"HSE06": 5.14, "HISS": 5.11, "r²SCAN": 4.99}, "at the valence edge": {"HSE06": 5.14, "HISS": 5.11, "r²SCAN": 4.99}, "at mid-gap": {"HSE06": 4.52, "HISS": 4.65, "r²SCAN": 4.27}, "at the conduction edge": {"HSE06": 3.46, "HISS": 3.57, "r²SCAN": 3.4}}, "against interstitial H, as found at one place 5.4 Å into the amorphous HfO₂": {"at the valence edge, where HSE06 gives that the charge +1": {"HSE06": 0.2, "r²SCAN": 0.48}, "at mid-gap, where HSE06 gives that the charge +1": {"HSE06": 0.63, "r²SCAN": 0.62}, "at the conduction edge, where HSE06 gives that the charge +1": {"HSE06": 0.63, "r²SCAN": 0.62}}}, "reaction_energy_at_mid-gap_eV": {"exchanging atoms with H₂ molecules": {"HSE06": -2.25, "HISS": -2.38, "r²SCAN": -1.93}}, "effect on the gap of monolayer MoS₂": {"bare, it has a deep level in the gap; with the passivant, it is neutral across the gap": ["HSE06", "HISS", "r²SCAN"]}, "lowest_held_charges_as_the_Fermi_level_rises_through_that_gap": {"bare": {"HSE06": ["0", "−1"], "HISS": ["0", "−1"], "TASK": ["0", "−1"], "r²SCAN": ["0", "−1"]}, "passivated": {"HSE06": ["0"], "HISS": ["0"], "r²SCAN": ["0"]}}, "charge_transition_levels_eV": {"bare": {"0/−1": {"HSE06": 0.43, "HISS": 0.61, "TASK": 0.15, "r²SCAN": 0.14}}, "passivated": "No deep level was found."}, "agreement_of_the_functionals": {"spread_of_the_binding_energy_at_mid-gap": "0.38 eV, or 8% of HSE06's binding energy", "all_give_the_reaction_with_the_elements_one_sign": true, "all_give_one_effect_on_the_gap": true}, "bare_at_mid-gap_in_HSE06": [{"charge": "−1", "net_spin_moment_mu_B": 0, "atoms": [{"atom": "O137", "bonds_angstrom": {"Hf70": 1.972, "Hf60": 1.983}, "bond_angles_degrees": [102.1], "iao_charge": -0.78, "iao_charge_in_the_clean_stack": -0.79}], "largest_move_of_a_host_atom_angstrom": {"within 5 Å": 0.18, "beyond": 0.06}, "localised_orbitals": [{"eV": -0.62, "spin": "both", "filling": 1.0, "share_on_the_near_atoms": 0.58, "largest_shares": {"O137": 0.35, "O127": 0.11}}], "included_correction_for_periodic_images_eV": 0.06}], "passivated_in_HSE06": [{"charge": "0", "net_spin_moment_mu_B": 0, "atoms": [{"atom": "O137", "bonds_angstrom": {"H192": 0.96, "Hf70": 2.113, "Hf60": 2.178}, "bond_angles_degrees": [98.7, 115.3, 127.7], "iao_charge": -0.79, "iao_charge_in_the_clean_stack": -0.79}, {"atom": "H192", "bonds_angstrom": {"O137": 0.96}, "iao_charge": 0.36, "iao_charge_in_the_clean_stack": 0.36}], "distances_across_the_defect_angstrom": {"O137–H192": 0.96}, "largest_move_of_a_host_atom_angstrom": {"within 5 Å": 0.02, "beyond": 0.02}, "included_correction_for_periodic_images_eV": 0.0, "near_atoms_angstrom": {"O137": [0.05, 0.34, 0.34], "H192": [-0.05, -0.34, -0.34], "Hf60": [0.0, -0.39, 2.39], "Hf70": [1.63, 1.73, 0.53], "O170": [-1.54, -1.46, 1.47], "S46": [0.14, -0.88, -2.44], "O127": [2.8, 0.21, 0.24], "O157": [-1.6, 1.21, 2.24], "O126": [1.37, 1.25, 2.43], "O161": [1.61, -1.61, 2.39], "S18": [-1.47, 1.91, -2.39], "O155": [-0.14, 3.35, 0.89], "S30": [1.7, 1.89, -2.38], "Hf73": [-3.13, -0.23, 1.83], "H193": [2.18, -3.02, -0.06], "H191": [-0.08, 3.94, 0.13], "S39": [-3.04, -0.85, -2.38], "Hf89": [3.55, -1.16, 1.38], "Mo29": [0.12, 0.99, -3.93]}}], "hydrogen's_vibrations_in_r²SCAN": {"charge": "0", "stretches_with_only_that_bond's_atoms_moving_per_cm": [{"bond": "O137–H192", "length_angstrom": 0.964, "with_H": {"harmonic": 3702, "anharmonic_fundamental": 3479}, "with_D": {"harmonic": 2695, "anharmonic_fundamental": 2577}}], "harmonic_modes_of_its_H_with_all_other_atoms_held_per_cm": [412, 726, 3595], "their_zero_point_energy_eV": {"H": 0.293, "D": 0.207}}, "run_times": ["r²SCAN relaxation in our DFT code, 41 runs (197 to 199 atoms): 98 to 1,050 s each on 16 vCPUs (AMD EPYC, Intel Xeon).", "search of the defect's forms with the learned potential PET-MAD, 4 runs (197 to 199 atoms): 148 to 496 s each on 16 vCPUs (AMD EPYC).", "r²SCAN single point with a search for lower states in our DFT code, 5 runs (197 to 199 atoms): 243 to 570 s each on 16 vCPUs (AMD EPYC).", "r²SCAN rough single points on the proposed forms in our DFT code, 10 runs (197 to 199 atoms): 63 to 205 s each on 16 vCPUs (AMD EPYC, Intel Xeon).", "HSE06 relaxation in our DFT code, 8 runs (198 to 199 atoms): 401 to 5,177 s each on 16 vCPUs (AMD EPYC, AMD EPYC 9755, Intel Xeon).", "HSE06 single point with a search for lower states in our DFT code, 4 runs (197 to 199 atoms): 53 to 58 s each on one H200.", "HSE06 relaxation in our DFT code, 3 runs (197 atoms): 24 to 41 s each on one H200.", "HISS single point with a search for lower states in our DFT code, 2 runs (197 atoms): 98 to 116 s each on one H200.", "HISS single point with a search for lower states in our DFT code, 2 runs (198 atoms): 83 to 92 s each on one H100.", "TASK single point with a search for lower states in our DFT code, 3 runs (197 to 198 atoms): 240 to 501 s each on 16 vCPUs (AMD EPYC).", "r²SCAN relaxation in our DFT code, 5 runs (198 atoms): 12 to 17 s each on one H100.", "relaxations with a learned potential, and not DFT, 7 runs (198 to 199 atoms): 7 to 17 s each on one shared H100.", "r²SCAN single point with a search for lower states in our DFT code, 2 runs (198 to 199 atoms): 24 to 25 s each on one H100.", "HSE06 relaxation in our DFT code (198 atoms): 32 s on one H100.", "HSE06 single point with a search for lower states in our DFT code (198 atoms): 57 s on one H100.", "r²SCAN displacements of hydrogen in our DFT code (198 atoms): 790 s on 16 vCPUs (Intel Xeon 6975P-C).", "HSE06 single point with a search for lower states in our DFT code (199 atoms): 1,641 s on 32 vCPUs (AMD EPYC)."]}